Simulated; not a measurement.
{"material": "amorphous In₂O₃ on monolayer MoS₂", "family": "amorphous insulators on monolayer channels", "design": {"channel": "MoS2", "host": "In", "guest": null, "share": 0.1, "nitrogen": 0}, "what": "one periodic stack of amorphous In₂O₃ and monolayer MoS₂, with two interfaces", "formula": "In52Mo12H8O82S24", "method": "A stack is periodic, with one perfect trigonal prismatic sheet of 12 formula units between the two faces of a film of the insulator. The film was melted and quenched alone by the learned potential PET-MAD, with every mass set to 25 u, and four hydrogens on each face, which extra anions balance (two H₂O in an oxide). Restraints kept it within 21 Å, the anions apart, and each hydrogen on an anion near its face. That potential, with D3's dispersion, laid the sheet on the film and set the stack's height. Then r²SCAN+rVV10 relaxed its atoms for up to about eight steps at Γ, and r²SCAN at one other k-point lined up the sheet and the film's middle by the potentials at their atoms. The insulator's edges are medians over 6 cells of the glass alone, which PET-MAD quenched and r²SCAN relaxed. They are from PBE0 with 1/ε∞ of exact exchange, in one snapshot of PET-MAD's zero-point and 300 K vibrations. The sheet is cut from the 2H crystal, as r²SCAN+rVV10 relaxes that. Its edges are the free sheet's in HSE06, each moved as spin–orbit coupling moves r²SCAN's. The code is our DFT code, but for the crystal, the spin–orbit shifts and the glass's ε∞, which are VASP's.", "check_against_measurements": {"summary": "This method failed its check, against 20 barriers for holes by photoemission on MoS₂ and WS₂ of one or more layers. A change of insulator was 1.31 eV off (root mean square), where 0.5 was allowed and predicting no change gives 1.28. The values were 1.0 eV off, and the worst, one each of TiO₂ and ZnO, 2.5 eV. Three changes of channel on silica were 0.95 eV off, against 0.57. Six conduction edges by internal photoemission were from 0.4 eV too low to 1.4 eV too high. These figures are from before hydrogen was tethered to the anions in the melt. The channel's gap, which the barrier for electrons subtracts, is unchecked, as are the density, the permittivity and the bonds.", "properties": {}}, "caveats": ["The barriers rest on the dipoles of the film's faces, which the potential and the assumed amount of hydrogen set, and the standard errors leave that out. The potential feels no long-range field, and nothing keeps a film unpolarised. So a stack's barriers are for the film's middle, between faces whose own can differ by 2 eV. An insulator that is grown on a sheet may meet it quite differently, and its screening of the sheet's gap isn't included.", "A stack has a gap if r²SCAN gives it over 0.3 eV at its one k-point. The others are averaged in, and the mean is unsound if they are the majority.", "By our own rule, a cell is partly crystallised if its cations' strongest Bragg peak is over half a perfect crystal's. Glassy ones have 0.15 to 0.4 of it, and some lie between.", "The hybrid's gaps of these glasses can miss those of real films by about 2 eV either way. Silica's is 9.9 eV against a measured 8.9 (Afanas'ev and Stesmans, 2000).", "The quick quench leaves defects in some films, such as molecules of water, or silicon with under four anions."], "this_stack": {"electron_barrier_ev": -0.91, "hole_barrier_ev": 1.174, "r2scan_gap_at_one_k_point_ev": 1.525}, "mean_of_all_stacks": {"electron_barrier_ev": -0.743, "hole_barrier_ev": 1.008, "percent_with_a_gap": 100.0}, "partly_crystallised": false, "strongest_bragg_peak_of_the_cations": 0.444, "closest_pair_across_without_hydrogen": {"atoms": "S–O", "angstrom": 2.91}, "hydrogens_on_no_anion": 0, "oxygens_with_two_or_more_hydrogens": 0, "quench_ps": 15.9, "structure_from_learned_potential": {"lattice_angstrom": [[11.0, 0.0, 0.0], [-5.5, 9.526, 0.0], [0.0, 0.0, 24.971]], "sites_fractional": [["Mo", 0.1744, 0.6742, 0.0649], ["S", 0.8408, 0.3423, 0.0018], ["S", 0.8411, 0.3408, 0.1261], ["Mo", 0.3405, 0.0072, 0.065], ["S", 0.0071, 0.6749, 0.0028], ["S", 0.0067, 0.6735, 0.1274], ["Mo", 0.1736, 0.1751, 0.0654], ["S", 0.8402, 0.8396, 0.0028], ["S", 0.8414, 0.8425, 0.1277], ["Mo", 0.3416, 0.5073, 0.0652], ["S", 0.0082, 0.175, 0.0023], ["S", 0.0061, 0.1757, 0.127], ["Mo", 0.5073, 0.8404, 0.0652], ["S", 0.1764, 0.5084, 0.0025], ["S", 0.1751, 0.5081, 0.1263], ["Mo", 0.5065, 0.3413, 0.0659], ["S", 0.1732, 0.0079, 0.0032], ["S", 0.1743, 0.0084, 0.1275], ["Mo", 0.674, 0.6751, 0.0659], ["S", 0.3409, 0.3409, 0.0032], ["S", 0.3397, 0.3411, 0.1282], ["Mo", 0.8413, 0.0076, 0.0644], ["S", 0.5075, 0.6742, 0.0035], ["S", 0.5072, 0.6743, 0.1279], ["Mo", 0.6744, 0.1749, 0.0639], ["S", 0.3408, 0.8401, 0.0032], ["S", 0.3403, 0.8412, 0.1275], ["Mo", 0.8398, 0.5077, 0.0649], ["S", 0.5064, 0.1752, 0.0027], ["S", 0.5083, 0.1737, 0.127], ["Mo", 0.0066, 0.8408, 0.0654], ["S", 0.6715, 0.5081, 0.0042], ["S", 0.6743, 0.5092, 0.1278], ["Mo", 0.0078, 0.3414, 0.0642], ["S", 0.6738, 0.0067, 0.0021], ["S", 0.6756, 0.0096, 0.1261], ["O", 0.3502, 0.7083, 0.8525], ["O", 0.1236, 0.0552, 0.3538], ["O", 0.2159, 0.318, 0.8811], ["In", 0.8706, 0.3989, 0.499], ["In", 0.6034, 0.4783, 0.8377], ["In", 0.1936, 0.7691, 0.6258], ["O", 0.8797, 0.4172, 0.6896], ["O", 0.7018, 0.5412, 0.5603], ["O", 0.5558, 0.7135, 0.3621], ["O", 0.9157, 0.56, 0.3051], ["O", 0.0067, 0.3298, 0.3287], ["O", 0.1272, 0.1944, 0.5459], ["In", 0.919, 0.0561, 0.5121], ["In", 0.9364, 0.2531, 0.4046], ["In", 0.8402, 0.2417, 0.6275], ["O", 0.2221, 0.4722, 0.7777], ["O", 0.0463, 0.2873, 0.6644], ["In", 0.6995, 0.8888, 0.6052], ["In", 0.9153, 0.6431, 0.732], ["O", 0.5451, 0.3834, 0.3767], ["In", 0.8719, 0.0531, 0.2764], ["In", 0.2131, 0.4918, 0.8633], ["In", 0.1742, 0.3624, 0.277], ["O", 0.8269, 0.1831, 0.487], ["O", 0.0135, 0.1354, 0.7845], ["In", 0.3653, 0.6085, 0.6129], ["In", 0.4976, 0.4201, 0.7076], ["In", 0.9717, 0.9117, 0.8235], ["O", 0.3368, 0.968, 0.8999], ["O", 0.4087, 0.1163, 0.2551], ["O", 0.2339, 0.635, 0.6795], ["O", 0.5336, 0.1138, 0.7536], ["In", 0.3198, 0.617, 0.3723], ["In", 0.6442, 0.5939, 0.3817], ["In", 0.6632, 0.7437, 0.729], ["In", 0.7241, 0.2889, 0.7438], ["O", 0.978, 0.7366, 0.8545], ["O", 0.8311, 0.042, 0.3606], ["O", 0.8173, 0.8926, 0.6764], ["O", 0.7736, 0.8375, 0.2643], ["O", 0.532, 0.7791, 0.6562], ["O", 0.2797, 0.9076, 0.4839], ["In", 0.4698, 0.0755, 0.8333], ["In", 0.5415, 0.0414, 0.2805], ["O", 0.3954, 0.7297, 0.4456], ["O", 0.7586, 0.4808, 0.7828], ["O", 0.8618, 0.3012, 0.8085], ["O", 0.5189, 0.8102, 0.7586], ["In", 0.2573, 0.2468, 0.8121], ["O", 0.8662, 0.7328, 0.3734], ["In", 0.2063, 0.0753, 0.2769], ["O", 0.0854, 0.566, 0.89], ["O", 0.3262, 0.5745, 0.2901], ["O", 0.3458, 0.9531, 0.6738], ["O", 0.3754, 0.222, 0.5781], ["O", 0.3661, 0.4422, 0.6515], ["O", 0.6565, 0.2366, 0.3248], ["In", 0.8427, 0.7111, 0.506], ["O", 0.7011, 0.381, 0.2304], ["In", 0.8532, 0.3501, 0.2787], ["O", 0.1581, 0.9162, 0.5849], ["In", 0.5688, 0.8056, 0.843], ["In", 0.5377, 0.3332, 0.2896], ["In", 0.1958, 0.6837, 0.4874], ["O", 0.4642, 0.2663, 0.8411], ["In", 0.2143, 0.3618, 0.4856], ["O", 0.6287, 0.281, 0.4944], ["O", 0.4628, 0.8921, 0.3424], ["O", 0.8404, 0.3816, 0.4113], ["O", 0.8422, 0.8418, 0.5666], ["O", 0.6003, 0.3205, 0.6706], ["O", 0.7152, 0.6007, 0.6894], ["In", 0.3447, 0.9205, 0.4047], ["O", 0.2492, 0.6743, 0.5682], ["In", 0.542, 0.9624, 0.7024], ["In", 0.8562, 0.7068, 0.2832], ["In", 0.0731, 0.4429, 0.7193], ["In", 0.9511, 0.0915, 0.707], ["O", 0.7645, 0.8681, 0.8018], ["O", 0.1788, 0.6986, 0.3924], ["In", 0.5195, 0.3912, 0.5202], ["In", 0.2181, 0.049, 0.5161], ["In", 0.9798, 0.8773, 0.631], ["O", 0.0473, 0.1712, 0.441], ["O", 0.3368, 0.2493, 0.4726], ["In", 0.6061, 0.2424, 0.4075], ["O", 0.8744, 0.4086, 0.5811], ["O", 0.0096, 0.8575, 0.742], ["In", 0.6308, 0.9168, 0.3948], ["In", 0.9511, 0.9542, 0.4024], ["In", 0.2099, 0.2506, 0.6224], ["O", 0.066, 0.855, 0.2556], ["In", 0.3038, 0.2462, 0.3864], ["O", 0.8576, 0.0873, 0.5887], ["O", 0.1155, 0.0685, 0.6687], ["O", 0.5852, 0.64, 0.8811], ["O", 0.7533, 0.135, 0.248], ["O", 0.6274, 0.0168, 0.8548], ["O", 0.0096, 0.9235, 0.4803], ["O", 0.5176, 0.8558, 0.236], ["In", 0.4574, 0.1406, 0.6288], ["O", 0.6315, 0.5633, 0.2894], ["O", 0.751, 0.8834, 0.455], ["O", 0.3989, 0.5161, 0.5357], ["O", 0.9599, 0.6219, 0.4767], ["O", 0.9318, 0.0327, 0.887], ["O", 0.2906, 0.4289, 0.4054], ["In", 0.539, 0.705, 0.4908], ["In", 0.1849, 0.7819, 0.8605], ["O", 0.0429, 0.4205, 0.2281], ["O", 0.7601, 0.1178, 0.7017], ["In", 0.7786, 0.4983, 0.6276], ["O", 0.3278, 0.2302, 0.7357], ["In", 0.2984, 0.6939, 0.7628], ["In", 0.8395, 0.1093, 0.8308], ["O", 0.532, 0.5522, 0.7736], ["O", 0.5656, 0.039, 0.4361], ["O", 0.1918, 0.0353, 0.8224], ["In", 0.6158, 0.0723, 0.5173], ["O", 0.5672, 0.8641, 0.5416], ["O", 0.0733, 0.1511, 0.2471], ["O", 0.7499, 0.4828, 0.8953], ["O", 0.98, 0.6891, 0.6486], ["O", 0.3006, 0.8811, 0.788], ["In", 0.5468, 0.7014, 0.2761], ["O", 0.3913, 0.1138, 0.379], ["O", 0.6106, 0.1011, 0.6019], ["O", 0.3271, 0.2991, 0.2988], ["In", 0.2313, 0.0036, 0.739], ["In", 0.9116, 0.5015, 0.8419], ["O", 0.0899, 0.4586, 0.4782], ["In", 0.9612, 0.5975, 0.3874], ["O", 0.0613, 0.6001, 0.7715], ["O", 0.638, 0.5911, 0.466], ["H", 0.6619, 0.3084, 0.2035], ["H", 0.0935, 0.5216, 0.2298], ["H", 0.5855, 0.8964, 0.2074], ["H", 0.1165, 0.8043, 0.2554], ["H", 0.022, 0.1132, 0.8967], ["H", 0.7999, 0.5767, 0.9101], ["H", 0.5669, 0.6283, 0.9191], ["H", 0.292, 0.0236, 0.9054]]}, "structure_after_r2scan": {"lattice_angstrom": [[11.0, 0.0, 0.0], [-5.5, 9.526, 0.0], [0.0, 0.0, 24.971]], "sites_fractional": [["Mo", 0.2222, 0.7187, 0.0636], ["S", 0.8873, 0.3854, 0.0005], ["S", 0.8873, 0.3843, 0.1256], ["Mo", 0.3867, 0.051, 0.0636], ["S", 0.0554, 0.7199, 0.0014], ["S", 0.0552, 0.7175, 0.1266], ["Mo", 0.2206, 0.2192, 0.0643], ["S", 0.8881, 0.8851, 0.0022], ["S", 0.8895, 0.8872, 0.1278], ["Mo", 0.3881, 0.5511, 0.0644], ["S", 0.0542, 0.2179, 0.0012], ["S", 0.0542, 0.2207, 0.1264], ["Mo", 0.5545, 0.8858, 0.0646], ["S", 0.2231, 0.5517, 0.001], ["S", 0.2207, 0.5513, 0.126], ["Mo", 0.5541, 0.3852, 0.0645], ["S", 0.2194, 0.0522, 0.0019], ["S", 0.2212, 0.0524, 0.127], ["Mo", 0.7227, 0.7206, 0.0654], ["S", 0.388, 0.3849, 0.0016], ["S", 0.3875, 0.3847, 0.1274], ["Mo", 0.8885, 0.0523, 0.0642], ["S", 0.5555, 0.7196, 0.0028], ["S", 0.5542, 0.7181, 0.1273], ["Mo", 0.7209, 0.2185, 0.0631], ["S", 0.3896, 0.8852, 0.0017], ["S", 0.3867, 0.8855, 0.1266], ["Mo", 0.8884, 0.5519, 0.0638], ["S", 0.5532, 0.2186, 0.0009], ["S", 0.5534, 0.2163, 0.1254], ["Mo", 0.0543, 0.8853, 0.0647], ["S", 0.7208, 0.5546, 0.0034], ["S", 0.7225, 0.5527, 0.1272], ["Mo", 0.054, 0.3852, 0.0631], ["S", 0.7214, 0.051, 0.0012], ["S", 0.7218, 0.0531, 0.1263], ["O", 0.334, 0.6968, 0.8532], ["O", 0.1124, 0.0478, 0.3531], ["O", 0.1987, 0.3041, 0.8815], ["In", 0.8612, 0.3887, 0.4993], ["In", 0.585, 0.4625, 0.8376], ["In", 0.1779, 0.7546, 0.6269], ["O", 0.865, 0.4046, 0.6901], ["O", 0.6902, 0.5297, 0.5605], ["O", 0.547, 0.704, 0.3624], ["O", 0.9111, 0.5533, 0.306], ["O", 0.998, 0.3168, 0.328], ["O", 0.1158, 0.1845, 0.5462], ["In", 0.9072, 0.045, 0.5134], ["In", 0.9264, 0.2423, 0.4043], ["In", 0.8284, 0.2303, 0.6278], ["O", 0.2062, 0.4574, 0.78], ["O", 0.0336, 0.2757, 0.6656], ["In", 0.6845, 0.8793, 0.6059], ["In", 0.8998, 0.6298, 0.7326], ["O", 0.5353, 0.3742, 0.377], ["In", 0.8692, 0.0489, 0.2777], ["In", 0.1996, 0.4809, 0.8657], ["In", 0.1694, 0.3548, 0.2773], ["O", 0.8155, 0.1718, 0.4889], ["O", 0.998, 0.1244, 0.7836], ["In", 0.3487, 0.5938, 0.6143], ["In", 0.4833, 0.4058, 0.7077], ["In", 0.9543, 0.8984, 0.824], ["O", 0.3132, 0.9566, 0.8996], ["O", 0.4044, 0.1102, 0.2546], ["O", 0.2165, 0.6186, 0.6805], ["O", 0.5185, 0.1005, 0.7541], ["In", 0.3121, 0.6086, 0.3722], ["In", 0.6356, 0.5848, 0.382], ["In", 0.6469, 0.7293, 0.7293], ["In", 0.7078, 0.276, 0.7438], ["O", 0.9584, 0.721, 0.8544], ["O", 0.8211, 0.0331, 0.3614], ["O", 0.8002, 0.8769, 0.6765], ["O", 0.7696, 0.8325, 0.2659], ["O", 0.5157, 0.7664, 0.6562], ["O", 0.2736, 0.8996, 0.4845], ["In", 0.4519, 0.0626, 0.8336], ["In", 0.5368, 0.0353, 0.2809], ["O", 0.3868, 0.7202, 0.4459], ["O", 0.7422, 0.4677, 0.7831], ["O", 0.851, 0.2913, 0.8067], ["O", 0.5021, 0.795, 0.7591], ["In", 0.2373, 0.2352, 0.8108], ["O", 0.8582, 0.7239, 0.3742], ["In", 0.2009, 0.0681, 0.2766], ["O", 0.0687, 0.5531, 0.8915], ["O", 0.3209, 0.5672, 0.29], ["O", 0.3317, 0.9391, 0.6739], ["O", 0.3624, 0.2075, 0.5778], ["O", 0.3543, 0.4284, 0.6507], ["O", 0.6509, 0.2309, 0.3248], ["In", 0.8314, 0.7009, 0.5058], ["O", 0.6993, 0.379, 0.2305], ["In", 0.8494, 0.3451, 0.2781], ["O", 0.1411, 0.8994, 0.5843], ["In", 0.5524, 0.7936, 0.8432], ["In", 0.5324, 0.327, 0.2894], ["In", 0.1874, 0.675, 0.4879], ["O", 0.4428, 0.2513, 0.8391], ["In", 0.2035, 0.351, 0.4856], ["O", 0.6181, 0.272, 0.4939], ["O", 0.4547, 0.8831, 0.3421], ["O", 0.8325, 0.3717, 0.4117], ["O", 0.8252, 0.8294, 0.566], ["O", 0.586, 0.3063, 0.6707], ["O", 0.6994, 0.5866, 0.6896], ["In", 0.3364, 0.9117, 0.4045], ["O", 0.2381, 0.6641, 0.5689], ["In", 0.526, 0.9482, 0.7037], ["In", 0.8506, 0.7, 0.2841], ["In", 0.0541, 0.4254, 0.7225], ["In", 0.9348, 0.0764, 0.7063], ["O", 0.7485, 0.8569, 0.8018], ["O", 0.1705, 0.6903, 0.393], ["In", 0.5076, 0.3799, 0.5205], ["In", 0.2076, 0.0382, 0.5168], ["In", 0.9627, 0.8624, 0.6303], ["O", 0.0361, 0.1611, 0.4416], ["O", 0.326, 0.2389, 0.4726], ["In", 0.5976, 0.2341, 0.407], ["O", 0.8617, 0.3968, 0.5814], ["O", 0.9926, 0.8438, 0.7426], ["In", 0.6215, 0.9065, 0.3953], ["In", 0.9421, 0.9454, 0.403], ["In", 0.195, 0.2366, 0.6232], ["O", 0.0602, 0.8481, 0.2561], ["In", 0.2952, 0.2375, 0.3863], ["O", 0.8508, 0.0755, 0.5918], ["O", 0.0994, 0.0527, 0.6684], ["O", 0.5624, 0.6219, 0.8801], ["O", 0.7494, 0.1297, 0.2489], ["O", 0.611, 0.0055, 0.8545], ["O", 0.0002, 0.9135, 0.481], ["O", 0.5183, 0.8522, 0.2357], ["In", 0.4438, 0.1263, 0.6291], ["O", 0.6258, 0.5565, 0.2897], ["O", 0.7417, 0.8717, 0.4551], ["O", 0.3879, 0.5053, 0.5361], ["O", 0.9497, 0.6122, 0.4772], ["O", 0.9168, 0.0252, 0.8869], ["O", 0.2779, 0.4183, 0.4048], ["In", 0.5286, 0.6942, 0.4917], ["In", 0.1666, 0.7676, 0.8603], ["O", 0.0423, 0.4143, 0.2279], ["O", 0.7439, 0.1034, 0.7017], ["In", 0.7643, 0.4848, 0.628], ["O", 0.3104, 0.2165, 0.7343], ["In", 0.2817, 0.6794, 0.7635], ["In", 0.8234, 0.0978, 0.8298], ["O", 0.5152, 0.5383, 0.7733], ["O", 0.5566, 0.0306, 0.4352], ["O", 0.1731, 0.0231, 0.822], ["In", 0.6022, 0.0634, 0.5167], ["O", 0.5587, 0.857, 0.5407], ["O", 0.0685, 0.1442, 0.2461], ["O", 0.7204, 0.4407, 0.8936], ["O", 0.9645, 0.6757, 0.6492], ["O", 0.2836, 0.8681, 0.7879], ["In", 0.5424, 0.6956, 0.2765], ["O", 0.3815, 0.1042, 0.3781], ["O", 0.599, 0.0898, 0.6013], ["O", 0.321, 0.291, 0.2987], ["In", 0.214, 0.9899, 0.739], ["In", 0.8949, 0.4891, 0.8428], ["O", 0.0812, 0.4502, 0.4797], ["In", 0.9527, 0.5887, 0.3883], ["O", 0.0459, 0.5875, 0.773], ["O", 0.6268, 0.5798, 0.4663], ["H", 0.66, 0.307, 0.2032], ["H", 0.0946, 0.5157, 0.228], ["H", 0.5953, 0.8979, 0.2106], ["H", 0.1106, 0.7973, 0.2538], ["H", 0.0074, 0.1063, 0.8962], ["H", 0.7548, 0.5129, 0.9209], ["H", 0.5774, 0.6304, 0.9184], ["H", 0.2655, 0.011, 0.9003]]}, "definitions": "The barrier for holes is the channel's valence edge less the insulator's, and that for electrons is the insulator's conduction edge less the channel's. By our own rule, the glass's valence edge passes over one filled level for every 20 anions, which in oxides usually puts it 0.2 to 0.7 eV under the highest, and with nitrogen can put it further. Its conduction edge passes over up to as many empty levels that are spread over fewer than ten atoms.", "run_times": ["r²SCAN and HSE06 on the channel in our DFT code, 2 runs (3 to 12 atoms): 8 to 30 s each on 16 vCPUs (AMD EPYC, Intel Xeon).", "melt, quench and vibrations of the glass with PET-MAD, 6 runs (115 atoms): 1,498 to 3,510 s each on 4 vCPUs (AMD EPYC, Intel Xeon).", "r²SCAN relaxation of the glass in our DFT code, 6 runs (115 atoms): 99 to 531 s each on 16 vCPUs (AMD EPYC, Intel Xeon).", "levels of the glass in our DFT code, once with HSE06 and twice with dielectric-dependent PBE0, 6 runs (115 atoms): 359 to 813 s each on 16 vCPUs (AMD EPYC, Intel Xeon).", "melt and quench of the film with PET-MAD, 16 runs (142 atoms): 1,908 to 4,315 s each on 4 vCPUs (AMD EPYC).", "relaxation of the sheet on the film with PET-MAD and D3, 16 runs (178 atoms): 395 to 1,092 s each on 4 vCPUs (AMD EPYC).", "r²SCAN+rVV10 relaxation of the stack in our DFT code, 16 runs (178 atoms): 59 to 210 s each on 16 vCPUs (AMD EPYC, Intel Xeon)."]}